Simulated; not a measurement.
{"formula": "Cu2Te2O5Br2", "space_group": "P-4", "property": "phonon spectrum", "method": {"name": "harmonic phonons by finite displacements in r²SCAN", "program": "The DFT code for the forces and phonopy 4.13 for the interpolation, with our own scripts for the force constants and sums", "known_error": "In our tests of r²SCAN on magnetic insulators, mostly with a U, the highest optical frequency at Γ, without any longitudinal shift, was typically 1% from the measured one and at worst 35% (17 crystals), and the entropy, which lacks the spins' part, up to 22% too low (4)."}, "notes": ["The force constants are from frozen waves at 8 distinct wavevectors, on a superlattice that is at least 12 Å across.", "Its magnetic state has less symmetry than its space group, as has any distortion that comes with it, which can split modes, and where it makes two kinds of one named point, the softer is listed.", "The LO–TO splitting is from Born charges and ε∞ found by perturbation theory with PBEsol+U, on the crystal as relaxed in PBEsol+U, with a U of 7 eV on Cu, so the longitudinal modes and the highest frequency are less sure than the rest.", "The optical frequencies at Γ are without the shift of the longitudinal modes.", "The sums over the modes are given whether or not the crystal survives to each temperature, and leave out anharmonicity, thermal expansion and the spins' part.", "An instability between the calculated wavevectors could be missed, as could a weak one to a uniform strain.", "The Debye temperature is that of a Debye spectrum with the same mean frequency, and can lie far from the usual one, which rests on the sound waves.", "The dispersion's lines are in the reciprocal axes of the conventional cell, and run from Γ up to the wave that doubles the primitive cell. A point with * is interpolated, which is least sure for the lowest branches, and can make a real mode imaginary. At ζ = 0 the longitudinal modes have their shift for that direction. The moments make some equivalent directions unlike. Each line is only one of those, and its indices don't say which.", "The values leave out spin–orbit coupling.", "The remaining notes are on the crystal's structure and ground state.", "r²SCAN can choose the wrong magnetic order, or give one to a crystal that really has none."], "caution": "The crystal's structure or ground state is in some doubt; see the notes after the results.", "structure": {"cell": {"a": 7.913, "c": 6.365}, "sites": [["Cu", "4h", 0.0329, 0.2205, 0.1522], ["Te", "4h", 0.1352, 0.3181, 0.6345], ["Br", "4h", 0.2613, 0.4145, 0.1806], ["O", "2g", 0, 0.5, 0.7517], ["O", "4h", 0.0334, 0.7456, 0.441], ["O", "4h", 0.065, 0.1688, 0.8557]], "relaxed_in": "r²SCAN", "starting_structure": "a measured one from the Crystallography Open Database"}, "values": {"has_imaginary_modes": false, "highest_frequency_cm-1": 768, "optical_frequencies_at_gamma_cm-1": [41, 50, 50, 55, 64, 64, 76, 77, 77, 77, 85, 98, 100, 100, 103, 103, 109, 114, 114, 139, 140, 141, 147, 147, 169, 172, 173, 203, 205, 207, 209, 225, 235, 235, 240, 246, 261, 261, 283, 326, 329, 333, 337, 401, 406, 426, 427, 450, 457, 460, 461, 461, 493, 597, 618, 620, 631, 632, 656, 702, 724, 751, 751], "highest_longitudinal_frequency_at_gamma_cm-1": 762, "frequencies_at_zone_boundary_cm-1": {"X": [25, 26, 40, 45, 46, 52, 57, 64, 66, 67, 70, 78, 80, 86, 94, 94, 98, 103, 103, 112, 117, 119, 136, 138, 141, 148, 153, 158, 179, 182, 203, 207, 208, 215, 229, 233, 235, 240, 244, 256, 264, 283, 324, 328, 334, 343, 394, 403, 429, 442, 447, 452, 457, 464, 489, 499, 597, 619, 620, 634, 656, 669, 705, 713, 758, 758], "M": [27, 36, 44, 44, 48, 50, 50, 61, 66, 68, 73, 73, 75, 89, 94, 98, 98, 100, 101, 110, 110, 114, 144, 148, 148, 149, 151, 158, 159, 191, 208, 208, 209, 214, 231, 231, 238, 238, 247, 259, 259, 284, 323, 326, 335, 343, 393, 394, 433, 448, 449, 451, 462, 476, 484, 484, 596, 610, 620, 623, 656, 693, 710, 710, 733, 768], "A": [34, 42, 45, 45, 58, 58, 65, 65, 66, 73, 78, 79, 81, 81, 97, 98, 99, 107, 113, 113, 115, 117, 136, 140, 140, 156, 158, 158, 165, 191, 201, 214, 216, 219, 234, 238, 238, 244, 259, 261, 262, 283, 302, 305, 316, 326, 393, 393, 414, 442, 449, 450, 471, 472, 478, 486, 602, 608, 641, 643, 659, 699, 708, 709, 725, 764], "Z": [38, 38, 45, 48, 48, 61, 63, 63, 68, 75, 76, 84, 84, 90, 99, 100, 101, 103, 111, 111, 113, 118, 130, 137, 153, 153, 156, 163, 172, 172, 206, 214, 214, 218, 229, 244, 244, 252, 252, 253, 256, 278, 306, 309, 318, 321, 390, 407, 422, 422, 443, 452, 466, 466, 487, 488, 618, 619, 639, 640, 648, 664, 711, 732, 748, 748], "R": [40, 43, 44, 47, 50, 57, 57, 65, 69, 75, 80, 80, 86, 88, 95, 95, 102, 106, 109, 111, 118, 120, 131, 135, 151, 154, 156, 160, 175, 178, 203, 212, 217, 218, 236, 239, 244, 244, 253, 254, 260, 281, 304, 309, 316, 324, 392, 398, 425, 428, 448, 448, 466, 474, 482, 487, 603, 619, 640, 644, 657, 679, 705, 708, 750, 756]}, "dispersion_cm-1": {"(ζ, 0, 0)": {"ζ = 0": [0, 0, 0, 41, 50, 52, 55, 64, 73, 76, 77, 77, 80, 85, 98, 100, 100, 103, 106, 109, 114, 115, 139, 141, 141, 147, 147, 169, 173, 175, 204, 205, 207, 209, 225, 235, 236, 240, 246, 261, 263, 283, 326, 331, 333, 337, 401, 406, 426, 434, 450, 457, 460, 461, 493, 495, 597, 619, 620, 632, 656, 663, 702, 724, 751, 762], "ζ = 1/4*": [15, 20, 29, 40, 49, 51, 56, 63, 69, 71, 76, 77, 82, 86, 95, 97, 99, 102, 104, 113, 115, 117, 138, 139, 141, 148, 149, 163, 176, 180, 203, 205, 208, 212, 226, 235, 235, 240, 245, 259, 264, 283, 325, 329, 333, 341, 398, 404, 428, 438, 449, 455, 458, 463, 490, 497, 597, 619, 620, 633, 656, 666, 703, 719, 754, 761], "ζ = 1/2": [25, 26, 40, 45, 46, 52, 57, 64, 66, 67, 70, 78, 80, 86, 94, 94, 98, 103, 103, 112, 117, 119, 136, 138, 141, 148, 153, 158, 179, 182, 203, 207, 208, 215, 229, 233, 235, 240, 244, 256, 264, 283, 324, 328, 334, 343, 394, 403, 429, 442, 447, 452, 457, 464, 489, 499, 597, 619, 620, 634, 656, 669, 705, 713, 758, 758]}, "(ζ, ζ, 0)": {"ζ = 0": [0, 0, 0, 41, 50, 52, 55, 64, 73, 76, 77, 77, 80, 85, 98, 100, 100, 103, 106, 109, 114, 116, 140, 141, 141, 147, 147, 169, 172, 175, 204, 205, 207, 209, 225, 235, 236, 240, 246, 261, 263, 283, 326, 330, 333, 337, 401, 406, 427, 434, 450, 457, 460, 461, 493, 495, 597, 619, 621, 632, 656, 663, 702, 724, 751, 762], "ζ = 1/4*": [23, 25, 35, 41, 50, 51, 55, 62, 64, 69, 74, 79, 81, 88, 92, 97, 98, 101, 103, 112, 114, 117, 138, 142, 142, 149, 152, 161, 169, 187, 204, 206, 209, 213, 228, 233, 236, 240, 243, 261, 262, 283, 325, 326, 334, 342, 398, 398, 433, 441, 448, 454, 460, 464, 487, 495, 597, 618, 620, 626, 656, 677, 704, 715, 746, 766], "ζ = 1/2": [27, 36, 44, 44, 48, 50, 50, 61, 66, 68, 73, 73, 75, 89, 94, 98, 98, 100, 101, 110, 110, 114, 144, 148, 148, 149, 151, 158, 159, 191, 208, 208, 209, 214, 231, 231, 238, 238, 247, 259, 259, 284, 323, 326, 335, 343, 393, 394, 433, 448, 449, 451, 462, 476, 484, 484, 596, 610, 620, 623, 656, 693, 710, 710, 733, 768]}, "(0, 0, ζ)": {"ζ = 0": [0, 0, 0, 41, 50, 50, 56, 64, 64, 76, 77, 77, 78, 89, 98, 100, 103, 103, 109, 109, 114, 114, 139, 140, 141, 147, 148, 169, 172, 173, 203, 205, 207, 209, 225, 235, 235, 240, 247, 261, 261, 283, 326, 329, 333, 339, 401, 408, 426, 427, 450, 457, 460, 461, 464, 496, 618, 620, 631, 633, 656, 670, 702, 728, 751, 751], "ζ = 1/4*": [22, 23, 42, 49, 49, 57, 61, 64, 64, 73, 78, 84, 85, 85, 91, 101, 101, 102, 109, 112, 112, 121, 134, 141, 145, 145, 151, 167, 171, 172, 204, 208, 209, 217, 226, 239, 239, 246, 250, 259, 259, 283, 317, 320, 323, 328, 396, 408, 424, 425, 446, 452, 463, 463, 478, 493, 618, 619, 634, 636, 653, 665, 708, 730, 749, 749], "ζ = 1/2": [38, 38, 45, 48, 48, 61, 63, 63, 68, 75, 76, 84, 84, 90, 99, 100, 101, 103, 111, 111, 113, 118, 130, 137, 153, 153, 156, 163, 172, 172, 206, 214, 214, 218, 229, 244, 244, 252, 252, 253, 256, 278, 306, 309, 318, 321, 390, 407, 422, 422, 443, 452, 466, 466, 487, 488, 618, 619, 639, 640, 648, 664, 711, 732, 748, 748]}}, "density_of_states": {"bin_width_cm-1": 40, "percent_of_modes": [3, 15, 15, 9, 3, 10, 7, 4, 4, 2, 3, 7, 2, 0, 0, 5, 3, 3, 3, 1]}, "mean_frequency_cm-1": 277, "mean_frequency_by_element_cm-1": {"Cu": 193, "Te": 173, "Br": 95, "O": 425}, "debye_temperature_of_the_mean_frequency_K": 531, "widest_gap_cm-1": 97, "branch_groups": [{"branches": 22, "range_cm-1": [0, 124], "kinetic_energy_percent": {"Br": 44, "Te": 25, "Cu": 21}}, {"branches": 8, "range_cm-1": [130, 192], "kinetic_energy_percent": {"Te": 44, "O": 28, "Br": 15, "Cu": 13}}, {"branches": 11, "range_cm-1": [201, 264], "kinetic_energy_percent": {"Cu": 40, "O": 39, "Te": 11, "Br": 10}}, {"branches": 1, "range_cm-1": [278, 285], "kinetic_energy_percent": {"O": 84}}, {"branches": 4, "range_cm-1": [302, 343], "kinetic_energy_percent": {"O": 66, "Cu": 24}}, {"branches": 10, "range_cm-1": [390, 499], "kinetic_energy_percent": {"O": 86}}, {"branches": 10, "range_cm-1": [596, 768], "kinetic_energy_percent": {"O": 93}}], "zero_point_energy_meV_per_atom": 51.5, "vibrational_free_energy_meV_per_atom": {"50 K": 51, "100 K": 47, "200 K": 30, "298 K": 5, "600 K": -112, "1000 K": -323}, "vibrational_entropy_J_per_K_mol_atoms": {"50 K": 4.2, "100 K": 10.6, "200 K": 20.9, "298 K": 28.6, "600 K": 44.3, "1000 K": 56.6}, "isochoric_heat_capacity_J_per_K_mol_atoms": {"50 K": 6.6, "100 K": 12.0, "200 K": 17.8, "298 K": 20.7, "600 K": 23.6, "1000 K": 24.4}, "isochoric_specific_heat_at_298_K_J_per_g_K": 0.366, "mean_on_site_force_constant_N_per_m": {"Cu": 186, "Te": 394, "Br": 59, "O": 208}, "rms_displacement_along_one_axis_at_298_K_Å": {"Cu": 0.11, "Te": 0.101, "Br": 0.156, "O": 0.12}, "rms_displacement_along_one_axis_at_0_K_Å": {"Cu": 0.045, "Te": 0.037, "Br": 0.055, "O": 0.062}, "rms_displacement_by_axis_at_298_K_Å": {"Cu": {"c": 0.086, "perpendicular to c": 0.12}, "Te": {"c": 0.087, "perpendicular to c": 0.107}, "Br": {"c": 0.143, "perpendicular to c": 0.162}, "O": {"c": 0.095, "perpendicular to c": 0.131}}}, "ground_state": {"method": "r²SCAN", "program": "dft", "energy_above_hull_meV_per_atom": 0, "magnetic_order": "antiferromagnetic"}, "notes_on_the_results": {"notes": ["The zone's boundary is listed only where a wave doubles the cell. The softest mode there has 32% of its kinetic energy on Br, 31% on Te, 25% on Cu and 12% on O, and moves the atoms mostly perpendicular to c. Br moves furthest.", "The forces are those of its calculated antiferromagnetic order at 0 K.", "The remaining notes are on the crystal's structure and ground state.", "Without a U, the gap in r²SCAN of a compound with moments on an open d shell can be several times too narrow."]}, "run_times": {"this_property": ["r²SCAN single point, 308 runs (spin-polarised): from 57 s (44 atoms, 32 k-points) to 3.9 min (88 atoms, 16 k-points) on 16 vCPUs (AMD EPYC), summing to 12 h.", "PBEsol+U single point, 3 runs (44 atoms, spin-polarised): from 27 s (18 k-points) to 59 s (60 k-points) on 16 vCPUs (AMD EPYC), summing to 1.9 min.", "PBEsol+U search for the lowest filling of the orbitals (44 atoms, 4 k-points, spin-polarised, light settings): 1.8 min on 4 vCPUs (AMD EPYC).", "PBEsol+U relaxation (44 atoms, 18 k-points, spin-polarised, 8 steps): 52 s on 16 vCPUs (AMD EPYC).", "PBEsol+U single point with band energies, 2 runs (44 atoms, 60 k-points, spin-polarised): 63 s (bands at 15 k-points) and 77 s (bands at 30 k-points) on 16 vCPUs (AMD EPYC).", "PBEsol+U DFPT permittivity and Born charges with their ground state (44 atoms, 36 k-points, further k-points of its own for the field's response, spin-polarised): 3.5 min on 16 vCPUs (AMD EPYC).", "phonopy, phonon spectrum and thermal properties from given force constants (22 atoms): 5 s on 4 vCPUs (AMD EPYC).", "phonopy, phonon density of states from given force constants (22 atoms): 3 s on 4 vCPUs (AMD EPYC).", "phonopy, phonon dispersion from given force constants (22 atoms): 2 s on 4 vCPUs (AMD EPYC).", "Together these used 193 vCPU-hours."]}}